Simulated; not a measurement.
{"formula": "Hf2Rh5P", "space_group": "Pbam", "property": "optical response and colour of a metal", "method": {"name": "r²SCAN", "program": "dft", "known_error": "In our tests on 21 metals, its reflectance near 633 nm missed the measured one by 4 percentage points in the median, but by 19 to 28 in copper, TiN and AuAl₂, and in an earlier test by 38 in VN."}, "notes": ["The spectrum is that of independent particles, without local fields or spin–orbit coupling. The free electrons' damping isn't calculated, but taken as 0.1 eV. The transitions between bands are smeared by 0.1 eV, and their lifetimes, which would smooth peaks and dips, are left out.", "A reflectance is a flat surface's at normal incidence, and the colour is that of its mirror reflection in daylight. They and ε are means over polarisations. The film is free-standing and has that mean ε, and the sunlight is AM1.5G. The sphere is far smaller than the wavelength, and a value for a range is a mean over photon energy."], "caution": "Some of these results are doubtful; see the notes after them.", "structure": {"cell": {"a": 5.565, "b": 10.717, "c": 3.963}, "sites": [["Hf", "4g", 0.1717, 0.1426, 0], ["Rh", "2b", 0, 0, 0.5], ["Rh", "4g", 0.1784, 0.3993, 0], ["Rh", "4h", 0.0711, 0.7393, 0.5], ["P", "2d", 0, 0.5, 0.5]], "relaxed_in": "r²SCAN", "starting_structure": "a guess, made by putting other elements into a known structure and scaling its cell"}, "values": {"unscreened_plasma_energy_of_free_electrons_eV": null, "polarisation_of_plasmon_and_onset": "none, as they are those of the mean ε", "lowest_plasmon_eV": null, "interband_onset_eV": null, "reflectance_percent": {"450 nm": 52, "550 nm": 52, "633 nm": 53, "650 nm": 53}, "permittivity_at_633_nm": {"ε1": 12, "ε2": 25}, "interband_ε2": {"0.5 eV": 46, "0.75 eV": 44, "1 eV": 27, "1.25 eV": 29, "1.5 eV": 30, "2 eV": 25, "3 eV": 18, "5 eV": 16}, "colour_CIELAB": {"L*": 78, "a*": 0, "b*": 1, "C*": 1}, "sunlight_absorbed_by_an_opaque_piece_percent": 46, "daylight_through_a_10_nm_film_percent": 18, "width_of_hyperbolic_range_eV": 0.0, "absorption_of_a_small_sphere_in_water_um2_per_um3": {"400 to 700 nm": 9.2, "700 to 1350 nm": 3.2}, "mean_interband_ε2_from_800_to_2500_nm": 35}, "ground_state": {"method": "r²SCAN", "program": "dft", "energy_above_hull_meV_per_atom": 1, "magnetic_order": "none"}, "notes_on_the_results": {"notes": ["In this method it is a semimetal, whose few free carriers depend on how the Fermi level is smeared. Their plasma energy comes out about 0.9 eV (0.7 along a, 0.9 along b and 1.0 along c), which is too rough to count as a value, and the plasmon gets none either.", "Up to 8 eV, the mean ε₂ of the transitions between bands has a local peak of 53 at 0.6 eV. It is already over 1 at 0.3 eV, the lowest energy that is looked at, so no onset is given.", "At 633 nm, depending on the polarisation, it reflects 54% along a, 56% along b and 48% along c, a contrast of 7 points by the unrounded values.", "The absorption of a small sphere of it in water has no strong, clear peak between 0.5 and 5 eV, but rises to 33 μm² per μm³ by 5 eV. The sphere's plasmon needs ε₁ near −3.5 and a small ε₂.", "From 3.84 eV to 4.71 eV, ε₁ is negative for one polarisation and positive for another. But to count as hyperbolic it has to be larger in size than ε₂ in both, and no such range is 0.05 eV wide. Within that stretch it comes nearest at 4.12 eV, where ε is 2.9 + 16i along a, 3.6 + 17i along b and −4.1 + 20i along c.", "The remaining notes are on the crystal's structure and ground state.", "The ground state's bands, in r²SCAN, touch or overlap only slightly, and that functional can close a real gap."]}, "run_times": {"this_property": ["r²SCAN single point with independent-particle optics (16 atoms, 240 k-points, 120-point k-mesh for the optics, 286 bands, k·p interpolation between the k-points): 8.8 min on 4 vCPUs (Intel Xeon)."]}}